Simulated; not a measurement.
{"formula": "Cs2Li2PaSe4", "space_group": "C2/m", "property": "relaxed structure and formation energy", "method": {"name": "r²SCAN+rVV10", "program": "dft", "known_error": "On compounds of Pa to Cm in our tests, with or without rVV10, it missed over 50 measured formation enthalpies by 0.07 to 0.08 eV per atom and 147 volumes by 2.2% on average. Its competing phases and elements may have used any of our builds. Put on one zero, their energies agreed within 0.13 meV per atom in nine of ten, but about one magnetic run in fifty ended in another state."}, "notes": ["A learned potential took the relaxation's first steps, and DFT finished it. No distortion of lower symmetry was looked for, except any that an order of spins or orbitals brings, so the crystal may be unstable against one.", "The values with spin–orbit coupling rest on a further run, with no atom moved and the spins started along c. All the others leave it out. With Pa to Cm we haven't tested the coupling's effect on the formation energy against measurement, and it can differ much between functionals and between programs.", "The hull is built from a list of measured and predicted phases of these elements, in the same method. Most of those were relaxed by a learned potential and then loosely by DFT, which in a few left the potential's cell as it was.", "In our tests the cohesive energies of Th to Cm missed by up to 1 eV per atom.", "A label such as Se1 counts that element's sites, in the structure's order.", "The formation energy is relative to bcc Cs, bcc Li, tetragonal Pa and trigonal Se.", "Our list of phases has no other structure of this formula, so none was compared.", "Few compounds of Pa have been made, so a missing competing phase is likelier than usual.", "A partly filled 5f shell has several states in r²SCAN, and a calculation can end in one that is up to 0.1 eV per atom above the lowest, with another gap and another ranking of the magnetic orders.", "The moments on protactinium are the spins alone, without the orbital moment, which opposes the spin and is usually as large or larger. The real moments on protactinium, and their order, may be quite different, or they may vanish.", "Protactinium has no stable isotope, so this crystal is radioactive.", "Its gap is called direct or indirect in the zone of the magnetic cell, which is twice as large as the crystal's primitive cell and folds its bands. r²SCAN puts the filled 5f levels of protactinium too high and the empty ones too low, so the real gap may be much wider than r²SCAN's.", "With spin–orbit coupling a gap in r²SCAN+rVV10 is usually too narrow, so it needn't be nearer the real one than the gap without.", "r²SCAN+rVV10 can choose the wrong magnetic order, or give one to a crystal that really has none."], "structure": {"cell": {"a": 15.706, "b": 4.332, "c": 8.205, "beta": 108.75}, "sites": [["Cs", "4i", 0.1397, 0, 0.563], ["Li", "4i", 0.319, 0, 0.0139], ["Pa", "2a", 0, 0, 0], ["Se", "4i", 0.191, 0, 0.1529], ["Se", "4i", 0.4823, 0, 0.223]], "relaxed_in": "r²SCAN+rVV10", "before_relaxation": {"source": "a calculated one from the Alexandria database", "space_group": "C2/m", "cell": {"a": 15.876, "b": 4.367, "c": 8.348, "beta": 108.85}, "sites": [["Cs", "4i", 0.1394, 0, 0.5656], ["Li", "4i", 0.3199, 0, 0.0143], ["Pa", "2a", 0, 0, 0], ["Se", "4i", 0.19, 0, 0.1513], ["Se", "4i", 0.483, 0, 0.2191]]}}, "values": {"formation_energy_eV_per_atom": -1.61, "energy_above_hull_meV_per_atom": 0, "cohesive_energy_eV_per_atom": 4.11, "band_gap_eV": 0.87, "gap_is_direct": true, "least_direct_gap_eV": 0.87, "density_g_per_cm3": 5.19, "volume_Å3_per_atom": 29.37, "magnetic_order": "antiferromagnetic", "kind_of_order_is_decided_in_this_method": true, "net_moment_μB_per_formula_unit": 0.0, "formation_energy_with_spin_orbit_eV_per_atom": -1.608, "band_gap_with_spin_orbit_eV": 0.73, "dimensions_of_bonding": 3, "is_polar": false, "nearest_neighbours_Å": {"Li–Se": 2.54, "Pa–Se": 2.86, "Cs–Se": 3.63}, "neighbours": {"Cs": "7 Se at 3.63 to 3.76 Å", "Li": "4 Se (2 at 2.54, 1 at 2.59 and 1 at 2.61 Å) [LiSe₄ tetrahedron, angles 104 to 117°]", "Pa": "6 Se (2 at 2.86 and 4 at 2.91 Å) [PaSe₆ octahedron, angles 84 to 96°]", "Se1": "3 Li (2 at 2.54 and 1 at 2.61 Å), 1 Pa at 2.86 Å and 3 Cs (2 at 3.63 and 1 at 3.70 Å)", "Se2": "1 Li at 2.59 Å, 2 Pa at 2.91 Å and 4 Cs (2 at 3.69 and 2 at 3.76 Å)"}, "shortest_distances_of_other_pairs_Å": {"Li–Li": 3.02, "Li–Pa": 3.61, "Cs–Li": 3.86}, "lowest_mixture_of_other_formulas": [{"formula": "CsLiPaSe3", "space_group": "Cmcm", "share_of_atoms": 0.667, "formation_energy_eV_per_atom": -1.65, "structure_is_from": "OQMD"}, {"formula": "CsLiSe", "space_group": "P4/nmm", "share_of_atoms": 0.333, "formation_energy_eV_per_atom": -1.406, "structure_is_by_analogy": true}], "energy_above_that_mixture_meV_per_atom": -41}, "notes_on_the_results": {"notes": ["Through its 4 Se, Li shares edges with 2 Li and 2 Pa, and corners with 2 Li (Li–Se–Li 117°) and 1 Pa. Through its 6 Se, Pa shares edges with 4 Li and 2 Pa, and corners with 2 Li. That count leaves out Cs.", "The relaxed crystal is itself among the listed phases, one from Alexandria."]}, "run_times": {"relaxation_and_ground_state": ["The learned potential PET-MAD, first guess at the structure, which DFT may not use (9 atoms): 14 s on 4 vCPUs (AMD EPYC).", "r²SCAN+rVV10 single point (9 atoms, 36 k-points, spin-polarised): 85 s on 4 vCPUs (Intel Xeon).", "r²SCAN+rVV10 single point, 5 runs (spin-polarised): from 27 s (18 atoms, 120 k-points, light settings) to 5.1 min (9 atoms, 432 k-points) on 16 vCPUs, summing to 7.4 min.", "r²SCAN+rVV10 relaxation, 2 runs (9 atoms, spin-polarised): 2.6 min (160 k-points, 6 steps) and 6.2 min (432 k-points, 4 steps) on 16 vCPUs.", "r²SCAN+rVV10 single point, 7 runs: from 6 s (9 atoms, 200 k-points, light settings) to 1.7 min (18 atoms, 80 k-points, spin-polarised) on 16 vCPUs, summing to 3.9 min.", "r²SCAN+rVV10 relaxation (18 atoms, 48 k-points, spin-polarised, 5 steps): 40 s on 16 vCPUs (AMD EPYC).", "r²SCAN+rVV10 single point with band energies, 3 runs (18 atoms, spin-polarised): from 11 s (3×3×3 k-mesh, bands at 14 k-points) to 82 s (80 k-points, bands at 161 k-points) on 16 vCPUs, summing to 2.3 min.", "r²SCAN+rVV10+SOC single point with band energies, 2 runs (18 atoms, 3×3×3 k-mesh): 44 s (bands at 14 k-points) and 50 s (with a search for the band edges over many further k-points) on 16 vCPUs (AMD EPYC).", "Together these used 6.6 vCPU-hours."]}}